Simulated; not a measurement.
{"material": "Y₂Au on AlGaAs₂(001)", "family": "metallic compounds on III–V and II–VI semiconductors", "design": {"semiconductor": "AlGaAs2", "face": "(001)", "contact": "Y2Au"}, "name": "Y₂Au on AlGaAs₂(001)", "semiconductor": "AlGaAs2", "semiconductor_face": "(001)", "contact": "Y2Au", "contact_structure": "relaxed from COD 2018284", "contact_space_group": "Pnma", "spin": "none, so any magnetic order is left out", "terminating_element": null, "segregated_element": null, "method": "Periodic cells of alternating semiconductor and contact, each with two interfaces and its own orientation of the contact, which takes the strain. The learned potential PET-MAD chose each cell's endings and arrangement. Our DFT code then relaxed all but the semiconductor's middle in r²SCAN (PAW, 480 eV). A barrier joins r²SCAN's Fermi level to the bulk's HSE06 band edges through the electrostatic potential in that middle, with spin–orbit coupling in the valence edge. It and the interface energy are means of the cell's two interfaces. The interface energy is against the bulk semiconductor and the strained contact, whose strain energy is the learned potential's, at the chemical potentials given, which are in the middle of any range that is left free, and against the pure element for any added atoms. That with no reservoir has each cell at the potentials that favour it least, of those that the two crystals allow with the difference between the two mixed elements held as given. A relaxation has settled once its forces are under 0.12 eV/Å and the next step promises under 0.03 eV, or once they are under 0.35 eV/Å and two steps have gained under 0.03 eV.", "check_against_measurements": {"summary": "This method failed its comparison with measurements on such contacts. Against 47 published barriers of cleanly laid contacts on III–V crystals, nearly all pure metals and two on an antimony-covered face, it was 0.30 eV off (root mean square), and 0.19 eV too low on average. The difference between two contacts on one crystal was 0.22 eV off, which is worse than the 0.17 eV of predicting none, though the difference between two semiconductors under one metal did beat that. These compounds, the ordered alloys and interface energies are unchecked. So these values are this method's, and aren't known to be a real contact's.", "properties": {}}, "notes": ["arsenic's chemical potential is against its layers as r²SCAN relaxed them, which lie much further apart than in grey arsenic", "every interface is clean and at 0 K; the search lets the outer 3 to 4 Å of each crystal mix, which for a reactive metal can take up most or all of the contact, as that may be only 11 Å thick", "the search is short and can miss the lowest arrangement, and the barriers have no image lowering or band bending", "the k-mesh is shifted to leave out the zone's centre, so states at a band's very edge aren't sampled; a negative barrier means that the Fermi level lies in the band, and its size is rough", "VASP supplied the band edges' small steps from the k-mesh to the true extrema, and the spin–orbit shift", "the two mixed elements' chemical potentials differ as the energies of formation of AlAs and GaAs do, or as nearly as the contact allows", "AlGaAs₂ is an ordered crystal, which stands for the alloy with equal parts", "a parent compound's calculated gap is 0.2 to 0.4 eV too narrow, so this crystal's is probably narrower than the real alloy's"], "caution": "Some of these results are doubtful; see the notes after them.", "electron_barrier_eV": 0.43, "hole_barrier_eV": 1.31, "hse06_band_gap_eV": 1.74, "interface_energy_J_per_m2": -1.17, "interface_energy_with_no_reservoir_J_per_m2": -0.59, "values_are": "means over the cells", "cells_without_a_result": 0, "barrier_standard_error_eV": 0.14, "barrier_standard_error_is": "from the 0.14 eV by which such a contact's cells usually scatter", "chemical_potentials_against_the_elements_eV": {"Al": -0.79, "Ga": -0.45, "As": -0.45, "Y": -0.55, "Au": -1.1}, "cells": [{"contact_face": "(110)", "contact_strains_percent": [3.1, 0.6], "area_angstrom2": 80.6, "formula": "Al20As48Au14Ga20Y32", "electron_barrier_eV": 0.43, "hole_barrier_eV": 1.31, "interface_energy_J_per_m2": -1.17, "k_mesh": [4, 4, 1], "largest_force_eV_per_angstrom": 0.041, "relaxation_settled": true, "thickest_mixed_layer_angstrom": 5.4, "contact_atoms": 46, "contact_atoms_over_3.6_angstrom_from_the_semiconductors": 17, "structure_from_the_learned_potential": {"lattice_angstrom": [[4.015, 8.029, 0.0], [-8.029, 4.015, 0.0], [1.328, -2.874, 40.248]], "species": ["Y", "Y", "Y", "As", "Au", "Y", "Au", "Y", "As", "As", "As", "As", "Y", "Y", "As", "Y", "Y", "Al", "Al", "Al", "Al", "Al", "As", "As", "As", "As", "As", "Ga", "Ga", "Ga", "Ga", "Ga", "As", "As", "As", "As", "As", "Al", "Al", "Al", "Al", "Al", "As", "As", "As", "As", "As", "Ga", "Ga", "Ga", "Ga", "Ga", "As", "As", "As", "As", "As", "Al", "Al", "Al", "Al", "Al", "As", "As", "As", "As", "As", "Ga", "Ga", "Ga", "Ga", "Ga", "As", "As", "As", "As", "As", "Al", "Al", "Al", "Al", "Al", "As", "As", "As", "As", "As", "Ga", "Ga", "Ga", "Ga", "Ga", "Y", "Y", "Y", "As", "As", "As", "As", "As", "Y", "Y", "Au", "Y", "Au", "Y", "Au", "As", "As", "Au", "Y", "Y", "Y", "Y", "Au", "Au", "Y", "Y", "Y", "Y", "Au", "Au", "Y", "Y", "Y", "Y", "Au", "Au", "Y", "Y", "Y", "Y", "Au", "Au"], "cartesian_positions_angstrom": [[-0.134, 7.865, -16.149], [-2.925, 10.039, -15.059], [-1.335, 4.647, -14.941], [-0.497, 0.426, -15.123], [-2.977, 2.054, -14.671], [-5.817, 7.767, -14.469], [-2.776, 7.178, -14.443], [-4.384, 4.204, -12.914], [-2.344, 10.231, -12.256], [1.742, 5.955, -12.323], [-2.206, 5.893, -12.184], [-6.263, 6.255, -12.086], [-0.34, 8.168, -12.338], [-0.408, 0.25, -12.351], [-2.315, 2.368, -12.03], [-4.099, 8.173, -11.265], [-0.169, 4.094, -11.035], [-1.962, 10.737, -9.863], [2.004, 6.673, -9.923], [-5.956, 5.35, -9.804], [-1.835, 6.835, -9.852], [-2.077, 1.324, -9.788], [-4.013, 9.99, -8.63], [-3.913, 6.113, -8.61], [-0.002, 2.046, -8.585], [0.06, 5.955, -8.548], [-0.032, 10.005, -8.516], [-4.023, 12.028, -7.128], [-3.946, 4.032, -7.142], [-4.032, 8.033, -7.091], [-0.043, 8.024, -7.062], [0.015, 3.98, -7.034], [-5.999, 4.022, -5.732], [2.021, 4.018, -5.663], [2.002, 8.024, -5.698], [-1.999, 4.02, -5.668], [-2.036, 8.022, -5.665], [-2.007, 10.037, -4.256], [-6.022, 6.022, -4.256], [2.007, 6.022, -4.256], [-2.007, 2.007, -4.256], [-2.007, 6.022, -4.256], [0.0, 10.037, -2.844], [-4.015, 6.022, -2.844], [-4.015, 10.037, -2.844], [0.0, 2.007, -2.844], [0.0, 6.022, -2.844], [-4.015, 4.015, -1.422], [-4.015, 8.029, -1.422], [0.0, 0.0, -1.422], [0.0, 4.015, -1.422], [0.0, 8.029, -1.422], [-6.022, 4.015, 0.0], [2.007, 4.015, 0.0], [2.007, 8.029, 0.0], [-2.007, 4.015, 0.0], [-2.007, 8.029, 0.0], [-2.007, 10.037, 1.411], [-6.022, 6.022, 1.411], [2.007, 6.022, 1.411], [-2.007, 2.007, 1.411], [-2.007, 6.022, 1.411], [0.0, 10.037, 2.822], [-4.015, 6.022, 2.822], [-4.015, 10.037, 2.822], [0.0, 2.007, 2.822], [0.0, 6.022, 2.822], [-4.015, 4.015, 4.245], [-4.015, 8.029, 4.245], [0.0, 0.0, 4.245], [0.0, 4.015, 4.245], [0.0, 8.029, 4.245], [-6.013, 4.008, 5.666], [2.006, 4.009, 5.666], [2.002, 7.994, 5.73], [-2.009, 4.013, 5.687], [-2.005, 8.058, 5.69], [-6.038, 6.017, 7.02], [-2.01, 6.046, 7.06], [-2.013, 10.072, 7.093], [-2.04, 2.007, 7.092], [2.005, 5.945, 7.131], [-3.978, 9.971, 8.552], [0.016, 1.969, 8.529], [-4.056, 5.967, 8.52], [-0.038, 5.986, 8.571], [-0.022, 10.032, 8.647], [-2.982, 7.931, 9.636], [3.322, 7.96, 9.813], [0.828, 7.967, 9.812], [-0.636, 3.941, 9.841], [-3.237, 4.018, 9.867], [-5.938, 6.149, 10.896], [-1.791, 10.045, 11.325], [-1.726, 6.092, 11.644], [-7.657, 4.137, 12.016], [-3.871, 8.032, 12.133], [0.17, 8.134, 12.24], [0.268, 4.003, 12.25], [-3.994, 4.22, 12.254], [2.305, 6.073, 12.585], [-1.857, 2.134, 12.85], [3.484, 7.998, 14.602], [-4.628, 6.406, 14.341], [-3.842, 9.3, 15.051], [0.3, 7.761, 15.095], [1.345, 4.924, 15.308], [-3.14, 2.511, 15.401], [-5.864, 5.098, 16.548], [-2.313, 7.267, 16.103], [-0.317, 2.436, 16.297], [-3.053, 4.663, 17.136], [2.809, 6.783, 17.176], [-1.624, 10.17, 16.93], [1.24, 9.384, 18.003], [0.657, 4.593, 18.078], [-4.486, 7.595, 17.988], [-0.777, 7.022, 18.669], [-6.73, 4.977, 19.238], [-1.406, 3.504, 19.807], [-3.845, 5.303, 20.035], [-3.45, 10.009, 19.662], [2.144, 8.008, 20.315], [-0.634, 10.372, 20.637], [1.756, 4.522, 20.765], [-2.784, 7.532, 21.501], [-0.028, 6.613, 21.909], [-0.506, 1.895, 22.138], [-5.673, 5.446, 22.472], [-2.221, 4.257, 23.058], [-3.905, 10.778, 22.751], [1.094, 8.781, 23.51], [-1.06, 10.788, 23.787], [-4.326, 7.373, 23.941]]}, "structure_relaxed_in_r2scan": {"lattice_angstrom": [[4.015, 8.029, 0.0], [-8.029, 4.015, 0.0], [1.268, -2.798, 40.212]], "species": ["Y", "Y", "Y", "As", "Au", "Y", "Au", "Y", "As", "As", "As", "As", "Y", "Y", "As", "Y", "Y", "Al", "Al", "Al", "Al", "Al", "As", "As", "As", "As", "As", "Ga", "Ga", "Ga", "Ga", "Ga", "As", "As", "As", "As", "As", "Al", "Al", "Al", "Al", "Al", "As", "As", "As", "As", "As", "Ga", "Ga", "Ga", "Ga", "Ga", "As", "As", "As", "As", "As", "Al", "Al", "Al", "Al", "Al", "As", "As", "As", "As", "As", "Ga", "Ga", "Ga", "Ga", "Ga", "As", "As", "As", "As", "As", "Al", "Al", "Al", "Al", "Al", "As", "As", "As", "As", "As", "Ga", "Ga", "Ga", "Ga", "Ga", "Y", "Y", "Y", "As", "As", "As", "As", "As", "Y", "Y", "Au", "Y", "Au", "Y", "Au", "As", "As", "Au", "Y", "Y", "Y", "Y", "Au", "Au", "Y", "Y", "Y", "Y", "Au", "Au", "Y", "Y", "Y", "Y", "Au", "Au", "Y", "Y", "Y", "Y", "Au", "Au"], "cartesian_positions_angstrom": [[-0.032, 7.866, -16.045], [-2.885, 10.02, -15.046], [-1.252, 4.631, -15.051], [-0.613, 0.332, -15.069], [-2.936, 2.095, -14.616], [-5.784, 7.74, -14.492], [-2.705, 7.192, -14.452], [-4.254, 4.241, -12.93], [-2.24, 10.27, -12.244], [1.82, 5.976, -12.316], [-2.09, 5.936, -12.184], [-6.183, 6.262, -12.058], [-0.245, 8.185, -12.299], [-0.32, 0.255, -12.323], [-2.227, 2.353, -12.003], [-4.013, 8.182, -11.409], [-0.128, 4.132, -11.116], [-2.019, 10.753, -9.843], [1.984, 6.691, -9.925], [-5.982, 5.362, -9.772], [-1.85, 6.87, -9.83], [-2.11, 1.332, -9.774], [-4.042, 9.998, -8.609], [-3.922, 6.087, -8.585], [-0.031, 2.043, -8.562], [0.04, 5.944, -8.552], [-0.063, 10.024, -8.509], [-4.037, 12.026, -7.117], [-3.954, 4.035, -7.128], [-4.057, 8.025, -7.1], [-0.072, 8.024, -7.077], [-0.011, 3.984, -7.039], [-6.01, 4.022, -5.71], [2.002, 4.015, -5.651], [1.979, 8.025, -5.69], [-2.01, 4.019, -5.643], [-2.057, 8.02, -5.656], [-2.007, 10.037, -4.256], [-6.022, 6.022, -4.256], [2.007, 6.022, -4.256], [-2.007, 2.007, -4.256], [-2.007, 6.022, -4.256], [0.0, 10.037, -2.844], [-4.015, 6.022, -2.844], [-4.015, 10.037, -2.844], [0.0, 2.007, -2.844], [0.0, 6.022, -2.844], [-4.015, 4.015, -1.422], [-4.015, 8.029, -1.422], [0.0, 0.0, -1.422], [0.0, 4.015, -1.422], [0.0, 8.029, -1.422], [-6.022, 4.015, 0.0], [2.007, 4.015, 0.0], [2.007, 8.029, 0.0], [-2.007, 4.015, 0.0], [-2.007, 8.029, 0.0], [-2.007, 10.037, 1.411], [-6.022, 6.022, 1.411], [2.007, 6.022, 1.411], [-2.007, 2.007, 1.411], [-2.007, 6.022, 1.411], [0.0, 10.037, 2.822], [-4.015, 6.022, 2.822], [-4.015, 10.037, 2.822], [0.0, 2.007, 2.822], [0.0, 6.022, 2.822], [-4.015, 4.015, 4.245], [-4.015, 8.029, 4.245], [0.0, 0.0, 4.245], [0.0, 4.015, 4.245], [0.0, 8.029, 4.245], [-6.013, 3.997, 5.662], [2.01, 3.987, 5.64], [2.003, 8.012, 5.692], [-2.012, 4.026, 5.68], [-2.007, 8.062, 5.678], [-6.03, 6.004, 7.041], [-1.996, 6.058, 7.082], [-2.026, 10.063, 7.13], [-2.03, 2.015, 7.097], [2.008, 5.951, 7.078], [-4.035, 9.959, 8.506], [0.026, 2.023, 8.501], [-4.04, 5.953, 8.515], [0.006, 5.996, 8.502], [-0.011, 10.033, 8.625], [-2.981, 7.892, 9.669], [3.285, 7.985, 9.698], [0.782, 7.952, 9.784], [-0.655, 4.035, 9.855], [-3.171, 4.024, 9.881], [-5.921, 6.101, 10.9], [-1.804, 9.945, 11.358], [-1.846, 5.961, 12.954], [-7.676, 4.063, 11.895], [-3.881, 7.937, 12.117], [0.12, 7.996, 12.224], [0.238, 3.964, 12.21], [-4.022, 4.103, 12.218], [2.308, 6.03, 12.61], [-1.855, 2.008, 12.716], [3.586, 8.135, 14.5], [-5.065, 6.699, 14.474], [-3.702, 9.425, 15.006], [0.462, 7.806, 15.134], [1.441, 5.022, 15.42], [-3.131, 2.578, 15.309], [-6.194, 4.821, 16.342], [-2.32, 7.178, 15.854], [-0.353, 2.645, 16.213], [-3.22, 4.751, 16.992], [3.076, 7.032, 17.109], [-1.513, 10.043, 16.98], [1.31, 9.401, 17.945], [0.818, 4.544, 18.116], [-4.323, 7.76, 18.094], [-0.703, 6.964, 18.552], [-6.709, 5.093, 19.119], [-1.438, 3.521, 19.712], [-3.86, 5.299, 19.945], [-3.391, 10.068, 19.669], [2.204, 7.985, 20.262], [-0.623, 10.363, 20.591], [1.722, 4.472, 20.862], [-2.75, 7.495, 21.423], [0.02, 6.648, 21.888], [-0.518, 1.928, 22.097], [-5.695, 5.374, 22.39], [-2.176, 4.306, 23.021], [-3.934, 10.728, 22.719], [1.098, 8.815, 23.452], [-1.097, 10.756, 23.781], [-4.368, 7.353, 23.809]]}}], "notes_on_the_results": {"notes": ["in cell 1 the two interfaces together are rich in the semiconductor's anions, as the search could choose among a face's endings and add atoms; a real contact with fewer to draw on could have another barrier", "in its cell the two crystals have mixed, so the interface isn't abrupt: the barrier there is that of the mixed layer found, and not of the contact's own crystal and face, and the interface energy includes the heat of that reaction, as far as this thin cell and short search let it go", "the search could add or remove atoms at the chemical potentials given, as if from a reservoir, and the interface energy includes what that gained; had the two crystals been their only source, with pure elements left over or the alloy's proportions shifted, the same cells would give −0.59 J/m², or less if those elements reacted in turn", "along (001) this ordered alloy is a stack of pure planes, and the search tried only three of each face's four endings, so which parent compound's layer meets the contact, and a surplus of up to a plane, may come from that limit or from only a slight preference"]}, "run_times": ["structure search with the learned potential PET-MAD (134 atoms): 603 s on 16 vCPUs (AMD EPYC).", "r²SCAN relaxation in our DFT code (134 atoms): 171 s on 16 vCPUs (AMD EPYC).", "r²SCAN single point in our DFT code (134 atoms): 560 s on 60 vCPUs (AMD EPYC)."]}